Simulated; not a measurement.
{"material": "amorphous In₈₉W₁₁ oxide", "nominal_atomic_percent": {"In": 33.4, "O": 62.48, "W": 4.13}, "how_its_cells_were_made": "The learned potential PET-MAD-S 1.6 cooled 6 melts of about 98 atoms (starting temperature 3100 to 3500 K) at 69 to 76 K/ps, with its pressure corrected to DFT's, to 45% of their starting temperature, and then to 300 K in a few ps. VASP, in r²SCAN+rVV10 without spin, then relaxed each glass's atoms and volume at 0 K. Springs kept the hot anions from pairing. So fast a quench leaves more disorder than a real glass has, and the composition may really crystallise or unmix.", "cell": "Number 2 of 6. One cell's values scatter about the glass's.", "atoms_in_the_cell": {"In": 34, "O": 63, "W": 4}, "structure": {"method": "A learned potential's quench, last relaxed in r²SCAN+rVV10 by our DFT code.", "cubic_cell_side_angstrom": 11.07, "positions_angstrom": {"In": [[10.82, 0.32, 6.03], [3.07, 6.07, 5.03], [9.27, 2.28, 10.59], [0.98, 5.07, 10.74], [0.44, 3.11, 8.17], [8.71, 10.59, 8.95], [6.42, 6.3, 5.83], [6.61, 4.1, 9.4], [3.59, 5.61, 8.27], [5.5, 0.25, 9.17], [1.09, 2.33, 1.26], [9.82, 1.91, 3.49], [1.5, 9.67, 3.92], [3.47, 2.69, 9.92], [4.77, 0.68, 4.09], [0.85, 0.08, 9.57], [7.24, 0.65, 1.51], [7.28, 4.06, 3.16], [11.05, 8.03, 9.92], [7.56, 11.05, 5.89], [1.45, 8.66, 7.18], [8.57, 5.82, 0.65], [4.31, 8.26, 2.89], [4.04, 4.52, 1.88], [8.51, 3.39, 6.28], [9.23, 6.08, 8.23], [2.78, 1.02, 7.11], [3.42, 0.15, 1.38], [3.43, 8.42, 10.3], [2.04, 2.88, 4.34], [5.33, 2.99, 6.34], [9.56, 8.22, 5.89], [1.73, 7.31, 1.83], [10.48, 10.44, 1.39]], "O": [[4.8, 7.48, 4.95], [4.18, 10.02, 7.89], [10.24, 9.88, 10.36], [8.26, 9.29, 4.55], [6.32, 1.51, 5.19], [5.59, 10.02, 5.42], [5.63, 9.24, 10.01], [7.06, 5.98, 8.59], [3.0, 7.26, 6.96], [10.04, 6.2, 10.23], [10.17, 6.8, 4.17], [1.08, 5.08, 4.76], [8.41, 6.62, 6.4], [1.89, 1.8, 8.95], [0.07, 3.25, 10.58], [10.74, 7.6, 7.85], [2.57, 3.79, 0.5], [6.87, 6.91, 11.03], [7.89, 2.11, 2.82], [2.35, 7.66, 3.8], [1.75, 9.16, 9.3], [9.8, 4.15, 7.74], [4.21, 0.88, 10.62], [6.2, 8.95, 2.32], [10.14, 1.22, 8.93], [4.47, 1.87, 8.03], [8.52, 10.21, 2.12], [1.64, 7.02, 10.8], [7.63, 0.82, 10.52], [1.18, 10.79, 7.44], [3.61, 1.85, 5.39], [0.36, 3.2, 3.05], [0.52, 8.97, 2.18], [3.31, 9.11, 1.09], [7.25, 6.91, 3.75], [3.74, 6.56, 1.75], [3.46, 10.26, 3.37], [7.01, 11.03, 7.89], [4.57, 7.0, 9.45], [6.02, 4.29, 1.6], [9.6, 4.02, 4.6], [4.63, 4.31, 9.63], [8.06, 8.46, 9.07], [8.18, 4.02, 10.65], [1.79, 4.69, 8.76], [9.29, 10.14, 6.91], [5.83, 7.93, 7.35], [9.12, 1.49, 5.54], [0.28, 9.13, 5.5], [0.21, 0.38, 3.94], [2.93, 9.54, 5.75], [5.35, 0.69, 2.13], [3.53, 4.36, 3.91], [2.75, 1.85, 2.55], [6.84, 4.31, 5.18], [1.39, 0.34, 0.51], [1.03, 2.23, 6.26], [10.09, 1.42, 1.31], [8.87, 7.68, 1.69], [9.08, 4.84, 2.36], [7.01, 3.07, 7.67], [0.46, 5.61, 1.95], [4.56, 5.01, 6.51]], "W": [[10.68, 5.21, 3.62], [4.54, 8.96, 6.43], [7.8, 8.42, 2.93], [6.48, 7.67, 9.47]]}}, "density": {"method": "The volume that VASP's r²SCAN+rVV10 gave after the learned potential's quench.", "known_error": "It was 4% from the measured density (root mean square) in 45 oxide glasses and dense films.", "g_per_cm3": 6.91}, "thermal_conductivity": {"method": "Calculated by the harmonic theory of Allen and Feldman, in r²SCAN+rVV10 without spin, by our plane-wave PAW DFT code. That relaxed the cell's atoms again at its volume, to 0.003 eV/Å, and found its force constants by perturbation theory, at 500 eV and Γ. They were interpolated to 4×4×4 wavevectors, with the long-ranged forces of the Born charges. A mode's diffusivity sums its couplings to the others by the heat flux, and we gave that sum's delta function a Gaussian's standard deviation of 0.97 meV, which is four spacings of the lower half of the modes. The modes have Bose–Einstein statistics, and the structure is frozen at every temperature. Anharmonicity, the long free paths of sound waves, any electrons' heat and a film's interfaces are left out.", "known_error": "It usually reads low, and it failed its check on films. For about 55 bulk oxide glasses at room temperature, it gave a median 0.8 of the measured value, and 0.65 to 1.1 for eight in ten. About a quarter of those were measured as diffusivities, which we multiplied by our own heat capacities. For 19 oxide and nitride films the median was 0.8 too, but that range was 0.5 to 1.6, and it predicted the changes between one laboratory's films no better than assuming none. In–Zn and In–Ga–Zn oxides read 0.45 to 0.75, and no oxide of Hf or Zr could be checked. Other temperatures are nearly unchecked, and the cold values can be much lower still, as Si₃N₄'s was at 100 K.", "cautions": ["Some of these results are doubtful; see the notes after them."], "at_300_k_w_per_m_k": 0.737, "along_x_y_and_z_at_300_k_w_per_m_k": [0.782, 0.73, 0.698], "by_temperature_w_per_m_k": {"100 K": 0.435, "150 K": 0.558, "200 K": 0.641, "250 K": 0.698, "300 K": 0.737, "400 K": 0.784, "500 K": 0.809, "600 K": 0.824}, "notes_on_the_results": {"cautions": ["In this cell, some interpolated modes away from Γ are imaginary, and are left out."]}}, "dielectric_response": {"method": "Perturbation theory in r²SCAN+rVV10 by our DFT code, on a shifted 2×2×2 mesh, with the ions' part from the harmonic modes at Γ. One soft mode can dominate that part in a cell.", "known_error": "These weren't themselves checked against measurements. In 356 oxide cells both constants were a median 2% above those of a method in VASP, whose static constant erred by about 25% against measured oxides. That one was 1.6 to 1.8 times too high for five of nine films with much La or Zr, and only 0.4 to 0.6 of the four highest measured constants, those of Nb₂O₅, SrTa₂O₆, LaLuO₃ and a bismuth borate.", "electronic_dielectric_constant": 4.45, "static_dielectric_constant": 17.8, "mean_born_charges_e": {"In": 3.32, "O": -2.18, "W": 6.07}}, "run_times": ["r²SCAN+rVV10 relaxation, perturbation theory with a field and Allen–Feldman sums in our DFT code (101 atoms): 702 s on 16 vCPUs (AMD EPYC)."]}